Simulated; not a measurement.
{"property": "core-level binding energies and their shifts (XPS)", "surface": "hydroxylated β-Ga₂O₃(010), with 5.8 terminal OH and 5.8 bridging OH per nm²", "species": "What this step leaves on the surface.", "step": "First ligand exchange, on hydroxylated β-Ga₂O₃(010), with 5.8 terminal OH and 5.8 bridging OH per nm²: AlMe₂(OiPr) monomer binds at O–H and loses Me as CH₄", "equation": "O–H* + AlMe₂(OiPr) → O–AlMe(OiPr)* + CH₄", "notation": "A star marks what is bound to the surface. Me is methyl and OiPr is isopropoxo. AlMe₂(OiPr) arrives as a monomer. Such compounds can form dimers or chains, and the energies leave out what it takes to part those.", "molecules": ["AlMe₂(OiPr), isopropoxodimethylaluminium (DMAI)", "CH₄, methane"], "structure_from": "r²SCAN+rVV10 in our DFT code relaxed it, after a search with a learned potential. In that functional the step's energy is -3.94 eV, where a negative one is downhill. That doesn't show that the step occurs, and the product may have lower forms.", "series": ["Core levels after a step on several surfaces: AlMe₂(OiPr) monomer binds at X–H and loses Me as CH₄, changing the surface", "Core levels after a step on hydroxylated β-Ga₂O₃(010), with 5.8 terminal OH and 5.8 bridging OH per nm²: MMe₂(OiPr) binds at O–H and loses Me as CH₄, changing the central atom M", "Core levels after a step on hydroxylated β-Ga₂O₃(010), with 5.8 terminal OH and 5.8 bridging OH per nm²: a precursor of Al binds at O–H and loses Me as CH₄, changing the rest of the precursor"], "slab": "The slab was cut from the bulk crystal, with 6 planes, of which the lowest 2 are held. Water was split on it, at places that were sought with the learned potential PET-MAD and ranked in r²SCAN+rVV10. Its back has the same ending, which is held too. Here its cell has 89 O, 48 Ga, 41 H, Al and 4 C in all, on 1.37 nm², which makes 0.73 of the added species per nm². The clean face is metastable, as a rearranged form of a slab of 168 atoms lies about 0.9 eV lower in r²SCAN+rVV10.", "definition": "A binding energy is the energy that takes one electron out of that atom's core shell, with the other electrons relaxed and the nuclei held, as in the main line of an X-ray photoelectron spectrum (XPS). It counts from the clean face's vacuum level, with the substrate's own lines held where they are on the clean face, as spectra are aligned in practice. A measured spectrum counts from the sample's Fermi level, and so lies several eV lower, so it's the distances between the lines here, the substrate's included, that compare with one. A shift is this line less the other, so that a positive one is a higher binding energy. Its initial-state part is the change in the depth of the shell's Kohn–Sham level without a hole, and its final-state part is the rest, which is negative where the hole is better screened. Satellites, multiplets and vibrations are left out.", "method": "Plane-wave PAW DFT in VASP 6.6.1, in r²SCAN, HSE06 and PBEsol, all on that one structure, with a cutoff of 450 eV, real-space projectors, Gaussian smearing of 0.05 eV, the Γ point, and the Coulomb kernel cut off across the vacuum. The PAW files are O, Ga_d, H, Al_GW and C. Each energy is the difference of two self-consistent total energies, with and without the hole (ΔSCF). The hole is spherical and has no spin, and the rest of the core is frozen. The runs have no spin. The electron leaves the slab. Our own classical correction turns the thin slab, with a hole in every cell, into a thick solid with one hole. It treats the hole as a charge in a layered dielectric (after Komsa and Pasquarello, Phys. Rev. Lett. 110, 095505, 2013), whose permittivity is the slab's own answer to a field in r²SCAN. With a hole the bands' fillings are held, with few or no empty bands, so VASP's warnings of too few bands and of their order are expected. The energy is minimised until a step gains under 3 meV, or for at most 16 steps (twice, if those still gain over 30), in PBEsol from the ground state's orbitals, and then in each other functional from the last one's. That aims at the state which grows out of the ground state, though where the hole pulls an empty level down, electrons can drift into it. Charges are Bader's, from critic2, and count the hole's own. They're only a rough guide to a shift, since a hole makes its atom's basin swell, and the border between two atoms of one element moves easily. So a species' gain of Bader electrons overstates what the hole draws from the slab, most of all where its atom is bonded to the surface. A bond here is a distance within about 0.4 Å of the sum of two covalent radii. For H that is 0.3 Å, so a line's fragment may be named without an H that bridges to the surface.", "scale": "The calculation gives only differences, so each functional is made to match one measured line of each element, which no shift depends on: Al 2p3/2 at 72.7 eV from the Fermi level in aluminium (as given by Preobrajenski et al., 2021), with HSE06 made to match r²SCAN on AlCl3 gas instead; O 1s at 539.9 eV in H2O gas (as given by Ozaki et al., 2016); C 1s at 290.84 eV in CH4 gas (as given by Wang and Chong, 2025); Ga 2p3/2 at 1116.4 eV from the Fermi level in gallium (as given by the X-Ray Data Booklet), with HSE06 made to match r²SCAN on GaMe3 gas instead. ", "known_errors": "Our lab check was on OH, water and small molecules on oxides, half of them on TiO₂. r²SCAN missed 14 measured shifts between two lines of one element in one sample by 0.30 eV on average, or 11% of their mean size (HSE06 by 0.31 eV and PBEsol by 0.29 eV), and by 1.1 at most, and had the right sign in 14 of the 14 of 0.2 eV or more. It missed 4 distances between lines of unlike elements by 0.34 eV on average, or 0.16% (HSE06 by 0.26 eV and PBEsol by 0.53 eV), and by 0.5 at most. That met our own marks. It had no case like this one, with such a species on this sort of substrate, so these values' errors may be larger. The scale of Al and Ga is set in a metallic crystal, and carries over to other materials less well. On such scales r²SCAN's binding energies of gases were off from measurements by -0.1 to +0.1 eV for Sn, -1.2 to -0.3 eV for Ti, -1.1 to -0.3 eV for Cr, +0.3 to +0.4 eV for Fe and +0.2 to +0.9 eV for Co (at most 0.3%), and no other element was tested. A distance between such a line and another element's has that error too, and shifts between like compounds should be surer. On the molecules by which we chose the PAW files, r²SCAN's shifts differed on average from those of all-electron PySCF, whose whole core relaxes, by 0.15 eV for Al (6%; 6 molecules; 0.09 eV in the final-state part alone), 0.03 eV for O (2%; 8 molecules; 0.05 eV in the final-state part alone), 0.05 eV for C (1%; 10 molecules; 0.03 eV in the final-state part alone) and 0.04 eV for Ga (2%; 4 molecules; 0.29 eV in the final-state part alone). In tests on a few insulators and semiconductors, a line moved by 0.03 eV on average and 0.16 at most with the holes twice as far apart, at the same coverage (21 holes, in PBEsol); by 0.03 eV on average and 0.10 at most with a thicker slab (9 holes, in PBEsol); by 0.01 eV on average and 0.08 at most with a finer k-mesh (15 holes, in PBEsol); by 0.03 eV on average and 0.13 at most with a cutoff of 600 eV and exact projectors (9 holes, in r²SCAN). Between our thin slabs of one compound, the distance of the substrate's own lines from each other varies by up to about 0.4 eV (0.7 in SrTiO₃). No shift of a surface species from a free molecule was checked against measurements, and such a one also has the error of the face's vacuum level. The lines are for this coverage, and include the field of the species in the other cells. In three PBEsol tests outside metals, a quarter of the coverage moved a line by 0.14 to 0.37 eV, or 14 to 27% of the species' change to the vacuum level. A line also depends on its structure: bonds 0.02 Å shorter moved one molecule's Hf 4f by 0.22 eV.", "substrate": {"about": "Its own lines are of a hole on one atom near the clean slab's middle, which is only 6 Å under its outermost atoms, moved by their initial-state shifts to the mean of that element's atoms there.", "binding_energy_eV": {"Ga 2p3/2": {"r²SCAN": 1122.49, "HSE06": 1122.66, "PBEsol": 1122.23}, "O 1s": {"r²SCAN": 535.74, "HSE06": 535.76, "PBEsol": 535.77}}, "standard_deviation_of_those_atoms'_levels_in_r²SCAN_eV": {"Ga": 0.1, "O": 0.19}, "electronic_permittivity_in_the_slab's_middle_in_r²SCAN": 3.7, "change_of_the_vacuum_level_from_the_clean_face's_in_r²SCAN_eV": -0.15}, "lines": [{"line": "Al 2p3/2", "atom": "Al1", "which_is": "Al in C4H10AlO, bonded to O and C, and to 3 O of the surface", "atoms_like_it_with_itself": 1, "bond_lengths_ang": {"O": [1.88], "C": [1.99], "surface O": [1.81, 1.98, 1.99]}, "height_over_the_clean_face's_outermost_heavy_atom_ang": -0.1, "binding_energy_eV": {"r²SCAN": 78.94, "HSE06": 78.92, "PBEsol": 78.73}, "shifts": [{"from": "free AlMe2(OiPr)'s Al bonded to O and 2 C", "eV": {"r²SCAN": -0.5, "HSE06": -0.51, "PBEsol": -0.65}, "initial-state_part_in_r²SCAN_eV": 0.63, "final-state_part_in_r²SCAN_eV": -1.13}], "in_r²SCAN": {"bader_charge_without_and_with_the_hole_e": [2.45, 2.76], "species'_gain_of_bader_electrons_with_the_hole": 0.33, "correction_for_the_hole's_images_already_included_eV": 2.6}}, {"line": "O 1s", "atom": "O2", "which_is": "O in C4H10AlO, bonded to C and Al, and to Ga of the surface", "atoms_like_it_with_itself": 1, "bond_lengths_ang": {"C": [1.46], "Al": [1.88], "surface Ga": [2.14]}, "hydrogen_bonds": ["accepted from O, 2.18 Å from the H"], "height_over_the_clean_face's_outermost_heavy_atom_ang": -0.2, "binding_energy_eV": {"r²SCAN": 536.57, "HSE06": 536.55, "PBEsol": 536.62}, "shifts": [{"from": "the substrate's own line", "eV": {"r²SCAN": 0.83, "HSE06": 0.8, "PBEsol": 0.85}, "initial-state_part_in_r²SCAN_eV": 0.33, "final-state_part_in_r²SCAN_eV": 0.5}, {"from": "free AlMe2(OiPr)'s O bonded to C and Al", "eV": {"r²SCAN": -0.23, "HSE06": -0.19, "PBEsol": -0.3}, "initial-state_part_in_r²SCAN_eV": 1.18, "final-state_part_in_r²SCAN_eV": -1.41}], "in_r²SCAN": {"bader_charge_without_and_with_the_hole_e": [-1.33, -0.79], "species'_gain_of_bader_electrons_with_the_hole": 0.2, "correction_for_the_hole's_images_already_included_eV": 2.6}}, {"line": "C 1s", "atom": "C3", "which_is": "C in C4H10AlO, bonded to H, O and 2 C", "atoms_like_it_with_itself": 1, "bond_lengths_ang": {"H": [1.09], "O": [1.46], "C": [1.52, 1.52]}, "height_over_the_clean_face's_outermost_heavy_atom_ang": 1.0, "binding_energy_eV": {"r²SCAN": 291.39, "HSE06": 291.47, "PBEsol": 291.36}, "shifts": [{"from": "free AlMe2(OiPr)'s C bonded to H, O and 2 C", "eV": {"r²SCAN": -0.51, "HSE06": -0.47, "PBEsol": -0.58}, "initial-state_part_in_r²SCAN_eV": 0.6, "final-state_part_in_r²SCAN_eV": -1.11}], "in_r²SCAN": {"bader_charge_without_and_with_the_hole_e": [0.49, -0.57], "species'_gain_of_bader_electrons_with_the_hole": 0.14, "correction_for_the_hole's_images_already_included_eV": 2.72}}, {"line": "C 1s", "atom": "C4", "which_is": "C in C4H10AlO, bonded to 3 H and Al", "atoms_like_it_with_itself": 1, "bond_lengths_ang": {"H": [1.09, 1.09, 1.1], "Al": [1.99]}, "height_over_the_clean_face's_outermost_heavy_atom_ang": 1.7, "binding_energy_eV": {"r²SCAN": 288.32, "HSE06": 288.39, "PBEsol": 288.41}, "shifts": [{"from": "free AlMe2(OiPr)'s C bonded to 3 H and Al", "eV": {"r²SCAN": -1.26, "HSE06": -1.23, "PBEsol": -1.27}, "initial-state_part_in_r²SCAN_eV": -0.27, "final-state_part_in_r²SCAN_eV": -0.99}], "in_r²SCAN": {"bader_charge_without_and_with_the_hole_e": [-0.68, -1.32], "species'_gain_of_bader_electrons_with_the_hole": 0.13, "correction_for_the_hole's_images_already_included_eV": 2.82}}, {"line": "C 1s", "atom": "C5", "which_is": "C in C4H10AlO, bonded to 3 H and C", "atoms_like_it_with_itself": 2, "bond_lengths_ang": {"H": [1.09, 1.09, 1.09], "C": [1.52]}, "height_over_the_clean_face's_outermost_heavy_atom_ang": 1.6, "binding_energy_eV": {"r²SCAN": 289.71, "HSE06": 289.75, "PBEsol": 289.67}, "shifts": [{"from": "free AlMe2(OiPr)'s C bonded to 3 H and C", "eV": {"r²SCAN": -0.59, "HSE06": -0.55, "PBEsol": -0.65}, "initial-state_part_in_r²SCAN_eV": 0.5, "final-state_part_in_r²SCAN_eV": -1.09}], "in_r²SCAN": {"bader_charge_without_and_with_the_hole_e": [0.08, -1.09], "species'_gain_of_bader_electrons_with_the_hole": 0.11, "range_of_the_like_atoms'_initial-state_shifts_from_this_one_eV": [0.0, 0.13], "correction_for_the_hole's_images_already_included_eV": 2.78}}, {"line": "O 1s", "atom": "O6", "which_is": "surface O bonded to H and Ga, and to Al of the species", "atoms_like_it_with_itself": 2, "bond_lengths_ang": {"H": [0.96], "Ga": [1.89], "species Al": [1.99]}, "height_over_the_clean_face's_outermost_heavy_atom_ang": -0.2, "binding_energy_eV": {"r²SCAN": 537.14, "HSE06": 537.12, "PBEsol": 537.11}, "shifts": [{"from": "the substrate's own line", "eV": {"r²SCAN": 1.41, "HSE06": 1.37, "PBEsol": 1.33}, "initial-state_part_in_r²SCAN_eV": 0.34, "final-state_part_in_r²SCAN_eV": 1.07}], "in_r²SCAN": {"bader_charge_without_and_with_the_hole_e": [-1.34, -0.89], "range_of_the_like_atoms'_initial-state_shifts_from_this_one_eV": [0.0, 0.25], "correction_for_the_hole's_images_already_included_eV": 2.54}}, {"line": "Ga 2p3/2", "atom": "Ga7", "which_is": "surface Ga bonded to 5 O, and to O of the species", "atoms_like_it_with_itself": 1, "bond_lengths_ang": {"O": [1.92, 1.94, 1.96, 2.0, 2.06], "species O": [2.14]}, "height_over_the_clean_face's_outermost_heavy_atom_ang": -1.7, "binding_energy_eV": {"r²SCAN": 1122.53, "HSE06": 1122.7, "PBEsol": 1122.27}, "shifts": [{"from": "the substrate's own line", "eV": {"r²SCAN": 0.04, "HSE06": 0.04, "PBEsol": 0.04}, "initial-state_part_in_r²SCAN_eV": -0.13, "final-state_part_in_r²SCAN_eV": 0.17}], "in_r²SCAN": {"bader_charge_without_and_with_the_hole_e": [2.0, 2.4], "correction_for_the_hole's_images_already_included_eV": 2.4}}, {"line": "O 1s", "atom": "O8", "which_is": "surface O bonded to 2 Ga, and to Al of the species", "atoms_like_it_with_itself": 1, "bond_lengths_ang": {"Ga": [1.81, 1.93], "species Al": [1.81]}, "height_over_the_clean_face's_outermost_heavy_atom_ang": -1.8, "binding_energy_eV": {"r²SCAN": 535.67, "HSE06": 535.66, "PBEsol": 535.72}, "shifts": [{"from": "the substrate's own line", "eV": {"r²SCAN": -0.07, "HSE06": -0.09, "PBEsol": -0.05}, "initial-state_part_in_r²SCAN_eV": -0.45, "final-state_part_in_r²SCAN_eV": 0.38}], "in_r²SCAN": {"bader_charge_without_and_with_the_hole_e": [-1.4, -0.82], "correction_for_the_hole's_images_already_included_eV": 2.39}}], "agreement_of_the_functionals": {"shifts_whose_sign_they_agree_on": 7, "shifts_whose_sign_they_disagree_on": 0, "other_shifts_within_0.1_eV_of_zero_in_one_or_more": 2, "their_mean_span": "0.08 eV, or 12% of the shifts' mean size"}, "clean_face's_top_atoms'_binding_energies_in_r²SCAN_eV": ["O bonded to H and Ga, 0.2 Å deep: 536.30", "O bonded to H and Ga, 0.6 Å deep: 536.90", "Ga bonded to 4 O, 1.6 Å deep: 1122.52", "O bonded to H and 2 Ga, 1.7 Å deep: 536.92", "Ga bonded to 5 O, 1.9 Å deep: 1122.60", "Ga bonded to 6 O, 3.2 Å deep: 1122.49", "O bonded to 3 Ga, 1.9 Å deep: 535.66", "O bonded to 4 Ga, 3.3 Å deep: 535.92", "Ga bonded to 4 O, 3.4 Å deep: 1122.70"], "structure": {"about": "In Å, with z along the outward normal. The atoms with lines are numbered, and the rest of the species and the slab's nearest atoms follow.", "cell_ang": [[11.595, 0.0, 0.0], [-2.913, 11.854, 0.0], [0.0, 0.0, 25.0]], "atoms": ["Al1 0.00 0.00 0.00", "O2 1.44 -1.20 -0.11", "C3 1.90 -1.94 1.05", "C4 -0.74 0.34 1.82", "C5 0.81 -2.81 1.66", "O6 0.51 1.92 -0.07", "Ga7 2.94 -1.34 -1.64", "O8 -0.15 0.44 -1.75", "H -1.61 0.98 1.66", "H -0.07 0.90 2.48", "H -1.10 -0.51 2.40", "C 2.51 -1.00 2.08", "H 1.26 -3.47 2.41", "H 0.34 -3.45 0.92", "H 0.05 -2.21 2.16", "H 2.67 -2.63 0.68", "H 3.18 -0.27 1.62", "H 1.73 -0.44 2.60", "H 3.07 -1.57 2.83", "H 0.42 2.55 0.65", "Ga 0.02 -0.55 -3.26", "Ga -0.01 2.36 -1.84", "O 2.75 -3.25 -1.72", "O 4.52 -1.30 -0.52", "O 2.80 0.61 -1.67", "H 4.38 -1.29 0.43", "O -1.42 -1.33 -0.35", "O 4.15 -1.33 -3.22", "O 1.58 -1.49 -3.18", "H 0.27 -2.79 -1.04", "H 0.78 -5.48 0.41", "H -1.77 -1.72 0.45", "H 3.31 1.11 -0.98", "O 0.01 -3.39 -1.75", "O -1.34 -5.34 -0.03", "O -1.35 2.43 -3.22", "O 1.65 -5.77 0.09", "O -1.58 -1.42 -3.37", "H 5.37 0.02 -1.02", "O 0.06 4.25 -1.76", "O -3.08 0.47 -1.65", "O 1.30 2.55 -3.24", "H 5.65 -2.58 -1.19"]}, "run_times": ["the ground state of a slab in VASP, in PBEsol and then r²SCAN and then HSE06, with its answer to a field (183 atoms): 3,728 s on 16 vCPUs (AMD EPYC).", "a core hole of a slab in VASP, in PBEsol and then r²SCAN and then HSE06, 8 runs (183 atoms): 2,096 to 5,866 s each on 16 vCPUs (AMD EPYC, Intel Xeon)."]}